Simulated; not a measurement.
{"formula": "Ba3CoNb2O9", "space_group": "P-3m1", "property": "altermagnetism and spin splitting", "method": {"name": "r²SCAN+U (U = 2.3 eV on Co)", "program": "dft", "known_error": "Its classing of a given order agreed with a second analysis for all 137 antiferromagnets in our tests, so it is as sure as the calculated order and structure."}, "notes": ["These values belong to the calculated collinear order, which may well not be the real one, and another order would have others.", "The remaining notes are on the crystal's structure and ground state.", "In our tests on oxides, the gap in r²SCAN with a U missed measured ones by 0.5 eV on average, and was about as often too wide as too narrow.", "r²SCAN+U can choose the wrong magnetic order, or give one to a crystal that really has none."], "values": {"is_altermagnet": false, "largest_spin_moment_within_a_sphere_μB": 2.65}, "measured": ["Measured: ordered moment 1.02 μB (for Co, 0.244 K, neutron powder diffraction).", "Measured: ordered moment 0.97 μB (for Co, 0.24 K, neutron powder diffraction)."], "structure": {"cell": {"a": 5.784, "c": 7.114}, "sites": [["Ba", "1a", 0, 0, 0], ["Ba", "2d", "1/3", "2/3", 0.3357], ["Co", "1b", 0, 0, 0.5], ["Nb", "2d", "1/3", "2/3", 0.8227], ["O", "3e", 0.5, 0, 0], ["O", "6i", 0.1722, 0.8278, 0.6753]], "relaxed_in": "r²SCAN+U (U = 2.3 eV on Co)", "starting_structure": "a calculated one from the Materials Project"}, "ground_state": {"method": "r²SCAN+U", "program": "dft", "energy_above_hull_meV_per_atom": 0, "magnetic_order": "antiferromagnetic"}, "notes_on_the_results": {"notes": ["In the calculated order, spins are opposed in 2/3 of the Co–Co pairs at 5.78 Å and in all at 7.11 Å. The real crystal's pattern can be another.", "It isn't an altermagnet, since a translation takes one spin's atoms to the other's, which makes the two spins' bands the same at every k-point. None of the orders that were searched is one."]}}